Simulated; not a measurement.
{"formula": "Sc5Sb4Te", "space_group": "Immm", "property": "surface energy and work function", "of": {"face": "(0 1 0)", "termination": "Sc5Sb4Te, with Sc5Sb4Te at 2.93 Å beneath it as cut"}, "method": {"name": "r²SCAN+rVV10 on a slab", "program": "dft", "known_error": "In our r²SCAN tests, work functions were 0.2 eV too low on average and up to 0.7 (37 faces of 16 crystals), and five elements' mean surface energies within 21% of measurement; compounds' are untested."}, "notes": ["The surface stress is rough: in our test on one face of a metal, it went from 0.8 to 1.9 N/m with the mesh and the thickness.", "The cut breaks 9.3 Sc–Sb (2.93 Å) and 2.3 Sc–Te (2.93 Å) bonds per nm², for the two new faces together.", "The slab is bare and stoichiometric. A learned potential (PET-OMat) chose its cut and starting positions, from which r²SCAN+rVV10 relaxed it. A reconstruction may have been missed, and no other thickness was tried.", "The values leave out spin–orbit coupling."], "values": {"surface_energy_J_per_m2": 0.69, "work_function_eV": 3.93, "tensile_surface_stress_averaged_over_directions_N_per_m": 1.4, "outer_atoms_move_out_from_slab_middle_A": {"Sc": -0.18, "Sb": 0.16, "Te": 0.19}}, "structure": {"cell": {"a": 4.145, "b": 5.854, "c": 20.718}, "sites": [["Sc", "2a", 0, 0, 0], ["Sc", "4i", 0, 0, 0.1993], ["Sc", "4i", 0, 0, 0.3956], ["Sb", "4j", 0.5, 0, 0.0993], ["Sb", "4j", 0.5, 0, 0.2991], ["Te", "2d", 0.5, 0, 0.5]], "relaxed_in": "r²SCAN+rVV10", "starting_structure": "a calculated one from the Alexandria database", "slab": {"atoms": 40, "thickness_A": 11.7, "surface_cell": {"a": 4.15, "b": 20.72, "gamma": 90.0}}}, "ground_state": {"method": "r²SCAN+rVV10", "program": "dft", "energy_above_hull_meV_per_atom": 5, "magnetic_order": "none"}, "run_times": {"this_property": ["The learned potential PET-OMat, first guess at the structure, which DFT may not use (10 atoms): 7 s on 4 vCPUs (Intel Xeon).", "The learned potential PET-OMat, screening and relaxations of candidate slabs, 3 runs (at most 112 atoms): from 35 s (1 face) to 2.9 min (14 faces) on 16 vCPUs, summing to 4.5 min.", "r²SCAN+rVV10 relaxation in a fixed cell, 2 runs (40 atoms, cell with vacuum, 4 steps): 45 s (18 k-points) and 62 s (35 k-points) on 16 vCPUs (AMD EPYC).", "r²SCAN+rVV10 single point, 4 runs: from 44 s (10 atoms, 966 k-points) to 80 s (20 atoms, 490 k-points) on 16 vCPUs (AMD EPYC), summing to 4.2 min.", "r²SCAN+rVV10 single point (20 atoms, 420 k-points): 6 s on one H100 GPU.", "r²SCAN+rVV10 relaxation in a fixed cell (60 atoms, 20 k-points, cell with vacuum, 5 steps): 3.1 min on 16 vCPUs (Intel Xeon).", "r²SCAN+rVV10 single point (60 atoms, 35 k-points, cell with vacuum): 2.6 min on 16 vCPUs (Intel Xeon).", "Together these used 4.3 vCPU-hours and 6 s of an H100.", "These runs were for 3 cuts of its faces together."]}}